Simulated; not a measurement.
{"material": "amorphous SiO₂/largely crystalline HfO₂ with an oxide layer of 50% C and 50% Ca", "family": "dipole layers between amorphous silica and largely crystalline hafnia", "design": {"dopant": "C", "codopant": "Ca", "share": 50}, "added_cations_1e14_per_cm2": {"C": 3.63, "Ca": 3.63}, "method": "Learned potentials made this structure. NEP89 quenched the two films, and PET-MAD relaxed them, and then, with every mass set to 25 u, melted the middle of the stack at 5000 K, held it at 3200 K for 4.5 ps, cooled it to 1400 K in 9 ps and then to 100 K, and relaxed it. r²SCAN at 500 eV (PAW, Γ point, dipole correction) then relaxed it for up to 12 steps, towards 0.12 eV/Å. Atoms tagged 0 stayed where the potentials put them, and those tagged 2 moved as one body. The undoped stacks' and crystalline oxides' values were calculated beforehand in the DFT code, with the same PAW files. A threshold shift is the vacuum step of a blank, which is the same stack with a layer of HfO₂, less this stack's. In trials with C alone, no chain of bonds joined the silica to the hafnia in 12 of 16 cells. The shift of such a cell is that of two separate faces with the oxide between them, and not of a bonded gate stack. About half of the carbon was free CO₂.", "check_against_measurements": "This method missed its check: for six elements, differences between mean shifts were 0.32 V off, where 0.25 was allowed and predicting no change gives 0.44. That supports a large change's direction, and not its size. The other quantities are unchecked. No measured shift was compared for C. No measured shift was compared for Ca.", "limits": "There is no silicon channel, gate metal or fixed charge, and the layer was put at the interface by hand. The potentials have no explicit long-range electrostatics. PET-MAD's energies favour large dipoles more than r²SCAN's do, so it probably exaggerates differences between layers. The slab's free faces can set its gap. The melt's height is fixed by an assumed volume for each oxide, which the added thickness mostly repeats.", "note": "This is one small glass. Its step scatters from glass to glass by 0.6 to 1.2 V, depending on the layer, so only the mean of many is a prediction. A state's shares are as the DFT code divides it among the atoms, and another division would give other shares.", "zero_of_the_shifts": "The blank only adds HfO₂ to HfO₂, which should shift nothing, yet its vacuum step lies 0.26 ± 0.05 V from that of the stack with no layer, for an unknown cause. So the zero of these shifts is unsure by about that much, and those from the blank were mostly more negative than the measured ones.", "threshold_shift_of_all_cells_V": {"mean": -0.777, "standard_error": 0.092, "cells": 124, "mean_from_the_stack_with_no_layer": -0.517}, "r2SCAN": {"vacuum_step_hafnia_less_silica_eV": 0.243, "slab_gap_eV": 3.535, "highest_filled_state_shares": {"Si": 0.0, "O": 0.95, "Hf": 0.05, "C": 0.0, "Ca": 0.0}, "lowest_empty_state_shares": {"Si": 0.0, "O": 0.53, "Hf": 0.47, "C": 0.0, "Ca": 0.0}, "threshold_shift_V": -1.404, "largest_force_left_eV_per_angstrom": 0.087, "dopants": {"C": {"effective_coordination_number": 2.69, "oxygen_bond_angstrom": 1.25, "share_of_its_oxygens_on_Si": 0.09, "share_of_its_oxygens_on_Hf": 0.45}, "Ca": {"effective_coordination_number": 4.94, "oxygen_bond_angstrom": 2.327, "share_of_its_oxygens_on_Si": 0.12, "share_of_its_oxygens_on_Hf": 0.62}}, "Si_O_Si_bridges": 47, "oxygens_on_one_Si": 2, "O_O_bonds": 0}, "structure_from_the_learned_potentials": {"cell_angstrom": [10.5, 10.5, 30.0], "elements": "Si Si O O Si O Si O Si Si O O O O O O Si O O Si O O Si O O O O O Si O O O O Si O O Si Si O O Si O Si Si O O Si Si O O O O O O Si O O O O O O O Si O O Si O Si Si O O Si O O O O O O Hf O Hf O O O Hf O O O O O O O Hf O O Hf O O O Hf O Hf Hf Hf Hf O Hf O Hf Hf O Hf O O O O O Hf O O Hf Hf O O Hf Hf O O O O O O O O O Hf Hf O O O Hf O Hf Hf O O O O O C O Ca C Ca O O C Ca O C O O Ca O", "tags": "01010000111000011101111001001111111001100001110001010110001110011110111022211112211121111122122211112122122121122121211221212111121112221121111211111111111111111111", "positions_angstrom": [[4.026, 0.804, 6.254], [8.263, 4.024, 11.791], [7.85, 9.579, 5.408], [7.69, 6.778, 9.989], [6.425, 9.243, 6.166], [7.815, 1.216, 8.622], [9.622, 6.257, 6.083], [5.628, 2.714, 8.901], [4.776, 7.994, 10.766], [2.805, 2.504, 10.852], [1.566, 5.531, 11.708], [0.784, 2.546, 5.563], [5.471, 4.987, 5.614], [0.204, 5.222, 5.383], [9.85, 6.064, 7.702], [5.306, 7.7, 9.272], [6.975, 2.186, 9.71], [1.741, 9.924, 9.623], [6.724, 6.075, 7.675], [6.352, 6.464, 9.142], [0.029, 4.38, 9.857], [3.673, 3.778, 10.402], [0.62, 4.277, 11.372], [9.876, 7.841, 5.736], [8.093, 5.905, 5.574], [4.495, 9.575, 10.961], [2.8, 4.302, 5.502], [1.184, 4.244, 7.576], [7.444, 6.934, 11.592], [6.45, 1.514, 11.124], [1.603, 6.302, 9.166], [2.272, 1.918, 9.457], [7.97, 2.809, 12.823], [4.724, 4.03, 9.192], [5.621, 5.198, 9.826], [3.598, 0.368, 7.787], [8.024, 10.09, 8.531], [1.904, 6.741, 10.698], [5.933, 7.518, 11.811], [4.524, 2.376, 6.098], [1.084, 0.961, 5.866], [5.212, 10.276, 5.782], [9.383, 9.387, 5.978], [8.654, 9.578, 11.576], [9.794, 4.303, 12.239], [3.664, 1.469, 11.755], [1.238, 4.073, 5.964], [2.177, 0.593, 8.576], [4.113, 4.438, 7.755], [4.477, 10.163, 13.494], [6.049, 7.687, 5.767], [3.408, 7.189, 10.997], [2.629, 0.649, 5.385], [8.069, 9.574, 10.059], [7.034, 1.451, 12.68], [6.734, 9.429, 7.768], [9.28, 9.691, 7.583], [1.032, 0.646, 7.454], [7.909, 3.433, 10.292], [1.5, 2.957, 11.698], [0.869, 7.919, 11.046], [10.432, 10.447, 5.285], [4.257, 4.004, 6.197], [7.91, 0.074, 12.602], [7.529, 5.422, 12.166], [1.097, 9.502, 11.054], [10.174, 10.132, 11.447], [0.467, 5.274, 8.596], [3.674, 10.392, 12.078], [8.494, 8.047, 12.139], [2.153, 9.906, 12.216], [6.55, 6.152, 6.081], [5.417, 9.779, 23.904], [7.882, 8.36, 22.561], [2.867, 9.903, 24.017], [6.15, 8.336, 18.138], [1.434, 5.178, 14.777], [0.082, 1.286, 21.964], [2.962, 2.724, 18.75], [10.39, 9.93, 24.06], [9.718, 1.356, 23.707], [2.81, 8.38, 18.804], [0.107, 8.148, 22.002], [4.62, 6.72, 19.615], [9.485, 4.694, 23.574], [0.942, 9.937, 20.258], [4.934, 2.723, 19.338], [10.431, 4.659, 21.824], [6.45, 10.068, 20.273], [1.706, 2.659, 20.343], [2.978, 6.56, 23.944], [7.906, 4.508, 22.39], [2.677, 10.242, 17.764], [0.482, 3.019, 23.853], [8.351, 6.386, 24.035], [6.638, 9.964, 22.334], [4.42, 8.006, 14.199], [4.012, 0.1, 19.225], [5.353, 4.972, 21.909], [5.09, 7.817, 16.337], [5.446, 1.304, 22.098], [4.807, 8.746, 19.726], [4.121, 8.242, 23.455], [1.811, 3.015, 22.328], [6.518, 1.484, 19.479], [2.634, 8.269, 22.041], [1.523, 9.966, 22.41], [9.353, 5.755, 19.118], [4.173, 1.056, 23.708], [0.49, 8.07, 19.327], [1.467, 6.581, 20.288], [9.544, 8.035, 23.612], [0.291, 6.446, 23.916], [9.914, 3.403, 16.252], [2.712, 4.807, 22.1], [3.489, 4.587, 19.383], [5.699, 1.746, 24.715], [5.474, 4.734, 19.809], [7.282, 6.171, 20.485], [8.569, 2.966, 24.416], [6.847, 6.334, 22.517], [8.826, 4.428, 20.44], [7.957, 0.876, 22.986], [1.266, 7.443, 14.313], [4.241, 4.943, 23.609], [7.659, 6.773, 18.492], [9.938, 3.323, 19.197], [0.916, 6.596, 17.791], [4.062, 9.49, 16.544], [3.398, 3.02, 23.778], [1.293, 1.31, 18.214], [5.277, 8.335, 21.737], [6.54, 5.158, 18.185], [5.47, 6.772, 23.891], [2.651, 1.151, 22.186], [1.605, 6.47, 22.346], [10.437, 4.693, 17.669], [8.679, 0.926, 19.487], [5.93, 4.299, 24.395], [3.846, 6.462, 16.797], [0.08, 1.338, 19.811], [9.031, 8.272, 18.956], [2.815, 6.25, 18.517], [6.759, 2.813, 23.476], [6.712, 1.233, 17.531], [7.05, 7.022, 16.118], [0.714, 9.294, 17.478], [3.406, 1.694, 16.974], [9.62, 10.156, 16.143], [5.008, 9.112, 14.14], [6.292, 1.619, 14.076], [7.981, 2.933, 15.335], [1.359, 6.317, 14.547], [5.197, 0.888, 15.897], [6.038, 9.35, 14.832], [7.603, 5.131, 15.046], [0.326, 9.998, 16.422], [8.12, 9.962, 17.842], [7.202, 3.272, 20.244], [7.832, 6.0, 15.888], [1.844, 4.053, 17.593], [8.842, 6.01, 16.718], [1.379, 2.367, 16.008], [1.304, 0.051, 15.8]]}, "structure_after_r2SCAN": {"cell_angstrom": [10.5, 10.5, 30.0], "elements": "Si Si O O Si O Si O Si Si O O O O O O Si O O Si O O Si O O O O O Si O O O O Si O O Si Si O O Si O Si Si O O Si Si O O O O O O Si O O O O O O O Si O O Si O Si Si O O Si O O O O O O Hf O Hf O O O Hf O O O O O O O Hf O O Hf O O O Hf O Hf Hf Hf Hf O Hf O Hf Hf O Hf O O O O O Hf O O Hf Hf O O Hf Hf O O O O O O O O O Hf Hf O O O Hf O Hf Hf O O O O O C O Ca C Ca O O C Ca O C O O Ca O", "tags": "01010000111000011101111001001111111001100001110001010110001110011110111022211112211121111122122211112122122121122121211221212111121112221121111211111111111111111111", "positions_angstrom": [[4.026, 0.804, 6.254], [8.183, 3.946, 11.867], [7.85, 9.579, 5.408], [7.684, 6.752, 10.0], [6.425, 9.243, 6.166], [7.815, 1.216, 8.622], [9.622, 6.257, 6.083], [5.628, 2.714, 8.901], [4.742, 7.933, 10.782], [2.781, 2.507, 10.806], [1.448, 5.51, 11.704], [0.784, 2.546, 5.563], [5.471, 4.987, 5.614], [0.204, 5.222, 5.383], [9.85, 6.064, 7.702], [5.284, 7.673, 9.281], [6.955, 2.162, 9.713], [1.717, 9.944, 9.624], [6.724, 6.075, 7.675], [6.35, 6.454, 9.15], [-0.044, 4.399, 9.842], [3.664, 3.781, 10.394], [0.535, 4.23, 11.354], [9.876, 7.841, 5.736], [8.093, 5.905, 5.574], [4.421, 9.509, 10.96], [2.8, 4.302, 5.502], [1.184, 4.244, 7.576], [7.438, 6.907, 11.606], [6.377, 1.434, 11.059], [1.607, 6.279, 9.173], [2.271, 1.955, 9.389], [7.749, 2.766, 12.866], [4.725, 4.023, 9.193], [5.623, 5.185, 9.825], [3.598, 0.368, 7.787], [8.024, 10.09, 8.531], [1.862, 6.714, 10.716], [5.916, 7.469, 11.805], [4.524, 2.376, 6.098], [1.084, 0.961, 5.866], [5.212, 10.276, 5.782], [9.383, 9.387, 5.978], [8.585, 9.574, 11.577], [9.746, 4.103, 12.264], [3.606, 1.43, 11.68], [1.238, 4.073, 5.964], [2.177, 0.593, 8.576], [4.113, 4.438, 7.755], [4.284, 10.133, 13.483], [6.049, 7.687, 5.767], [3.379, 7.112, 11.008], [2.629, 0.649, 5.385], [8.031, 9.548, 10.045], [6.867, 1.394, 12.65], [6.734, 9.429, 7.768], [9.28, 9.691, 7.583], [1.032, 0.646, 7.454], [7.864, 3.393, 10.341], [1.463, 2.934, 11.627], [0.839, 7.916, 11.012], [10.432, 10.447, 5.285], [4.257, 4.004, 6.197], [7.81, 0.051, 12.589], [7.571, 5.414, 12.205], [1.022, 9.502, 11.03], [10.101, 10.135, 11.413], [0.467, 5.274, 8.596], [3.583, 10.359, 12.031], [8.466, 8.042, 12.142], [2.054, 9.916, 12.198], [6.55, 6.152, 6.081], [4.353, 9.661, 23.643], [6.819, 8.242, 22.3], [1.803, 9.784, 23.756], [5.158, 8.2, 17.904], [1.323, 4.563, 14.515], [-0.988, 1.168, 21.681], [2.022, 2.566, 18.524], [9.326, 9.812, 23.799], [8.655, 1.238, 23.446], [1.807, 8.256, 18.447], [-0.95, 8.017, 21.754], [3.627, 6.595, 19.319], [8.422, 4.575, 23.313], [-0.099, 9.79, 19.964], [4.016, 2.576, 19.01], [9.393, 4.553, 21.567], [5.414, 9.976, 19.997], [0.693, 2.53, 20.073], [1.914, 6.442, 23.684], [6.843, 4.39, 22.129], [1.726, 10.113, 17.383], [-0.582, 2.901, 23.593], [7.288, 6.268, 23.774], [5.574, 9.846, 22.073], [4.208, 7.948, 13.997], [2.981, -0.025, 18.896], [4.309, 4.838, 21.649], [4.129, 7.646, 16.17], [4.383, 1.186, 21.837], [3.771, 8.636, 19.465], [3.058, 8.124, 23.194], [0.748, 2.897, 22.067], [5.636, 1.365, 19.183], [1.571, 8.151, 21.78], [0.459, 9.848, 22.15], [8.417, 5.705, 18.943], [3.11, 0.938, 23.447], [-0.498, 7.946, 18.95], [0.475, 6.489, 19.986], [8.48, 7.917, 23.351], [-0.772, 6.327, 23.655], [9.145, 3.374, 16.002], [1.648, 4.689, 21.839], [2.522, 4.421, 19.233], [4.636, 1.628, 24.455], [4.497, 4.567, 19.577], [6.277, 6.057, 20.24], [7.505, 2.847, 24.155], [5.784, 6.216, 22.256], [7.818, 4.331, 20.199], [6.894, 0.758, 22.725], [1.027, 6.857, 14.323], [3.177, 4.825, 23.348], [6.686, 6.638, 18.255], [8.91, 3.212, 18.949], [-0.041, 6.482, 17.47], [3.134, 9.374, 16.151], [2.334, 2.902, 23.518], [0.375, 1.189, 17.936], [4.205, 8.237, 21.462], [5.637, 4.948, 17.995], [4.406, 6.654, 23.631], [1.588, 1.033, 21.926], [0.541, 6.352, 22.086], [9.506, 4.6, 17.482], [7.708, 0.777, 19.1], [4.866, 4.18, 24.135], [2.884, 6.278, 16.548], [-0.891, 1.19, 19.504], [8.049, 8.171, 18.507], [1.839, 6.06, 18.296], [5.695, 2.695, 23.215], [5.837, 1.233, 17.197], [6.014, 6.708, 15.927], [-0.295, 9.249, 17.067], [2.489, 1.61, 16.679], [8.684, 10.432, 15.88], [4.749, 9.07, 14.168], [5.941, 1.48, 13.93], [7.177, 2.566, 15.59], [1.186, 5.722, 14.446], [4.305, 0.894, 15.626], [5.58, 9.326, 15.072], [6.502, 4.706, 15.014], [-0.628, 10.085, 16.094], [7.091, 9.807, 17.375], [6.226, 3.096, 20.067], [6.773, 5.652, 15.751], [0.936, 3.991, 17.422], [7.822, 5.746, 16.533], [0.574, 2.393, 15.681], [0.382, 0.06, 15.457]]}, "run_times": ["melt and quench of 2 cells with the learned potential PET-MAD, 64 runs (164 atoms): 2,156 to 4,932 s each on 4 vCPUs (AMD EPYC, Intel Xeon).", "r²SCAN relaxation, 125 runs (164 atoms): 141 to 1,114 s each on 16 vCPUs (AMD EPYC, Intel Xeon).", "HSE06 single point, 4 runs (164 atoms): 451 to 696 s each on 16 vCPUs (AMD EPYC)."]}